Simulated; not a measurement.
{"formula": "La3MgO", "space_group": "Pmmm", "property": "relaxed structure and formation energy", "method": {"name": "r²SCAN+rVV10", "program": "dft"}, "notes": ["A learned potential took the relaxation's first steps, and DFT finished it. No distortion of lower symmetry was looked for, except any that an order of spins or orbitals brings, so the crystal may be unstable against one.", "The hull is built from a list of measured and predicted phases of these elements, in the same method. Most of those were relaxed by a learned potential and then loosely by DFT, which in a few left the potential's cell as it was.", "The states at the Fermi level are averaged over about 0.1 eV.", "A label such as La1 counts that element's sites, in the structure's order.", "The formation energy is relative to double hcp La, hcp Mg and O₂ molecules."], "structure": {"cell": {"a": 3.737, "b": 5.016, "c": 7.22}, "sites": [["La", "1a", 0, 0, 0], ["La", "2t", 0.5, 0.5, 0.2458], ["Mg", "1c", 0, 0, 0.5], ["O", "1e", 0, 0.5, 0]], "relaxed_in": "r²SCAN+rVV10", "before_relaxation": {"source": "a calculated one from the Alexandria database", "space_group": "Pmmm", "cell": {"a": 3.761, "b": 5.024, "c": 7.28}, "sites": [["La", "1a", 0, 0, 0], ["La", "2t", 0.5, 0.5, 0.2439], ["Mg", "1c", 0, 0, 0.5], ["O", "1e", 0, 0.5, 0]]}}, "values": {"formation_energy_eV_per_atom": -1.236, "energy_above_hull_meV_per_atom": 96, "cohesive_energy_eV_per_atom": 4.71, "band_gap_eV": 0.0, "states_at_fermi_level_per_eV_per_atom": 0.88, "unenhanced_sommerfeld_coefficient_mJ_per_K2_per_mol_of_atoms": 2.08, "density_g_per_cm3": 5.61, "volume_Å3_per_atom": 27.07, "magnetic_order": "none", "dimensions_of_bonding": 3, "is_polar": false, "nearest_neighbours_Å": {"La–O": 2.51, "La–Mg": 3.61}, "neighbours": {"La1": "2 O at 2.51 Å (180° apart), 10 La (8 at 3.60 and 2 at 3.74 Å) and 2 Mg at 3.61 Å", "La2": "2 O at 2.58 Å (93° apart), 8 La at 3.55 to 3.74 Å and 4 Mg at 3.63 Å", "Mg": "10 La (2 at 3.61 and 8 at 3.63 Å)", "O": "6 La (2 at 2.51 and 4 at 2.58 Å) [OLa₆ octahedron]"}, "shortest_distances_of_other_pairs_Å": {"Mg–Mg": 3.74}, "lowest_mixture_of_other_formulas": [{"formula": "La4Mg", "space_group": "I4/mmm", "share_of_atoms": 0.429, "formation_energy_eV_per_atom": -0.056, "structure_is_from": "the Materials Project"}, {"formula": "LaO", "space_group": "Fm-3m", "share_of_atoms": 0.4, "formation_energy_eV_per_atom": -3.13, "structure_is_from": "the Materials Project"}, {"formula": "LaMg2", "space_group": "Fd-3m", "share_of_atoms": 0.171, "formation_energy_eV_per_atom": -0.142, "structure_is_from": "the Materials Project"}], "energy_above_that_mixture_meV_per_atom": 64}, "notes_on_the_results": {"notes": ["The crystal lies 96 meV per atom above another structure of this formula, one from Alexandria in space group Pm-3m. That structure has a formation energy of −1.332 eV per atom and 26.5 Å³ per atom, and is listed with 5 atoms in its primitive cell. On its own mesh of k-points, that structure's gap is zero in r²SCAN+rVV10.", "No lower state came from starting with parallel or opposed spins. The first, coarse run had moments, which died in the relaxation."], "on_the_method": {"known_error": "On compounds with a large volume per atom in our tests, it missed measured formation enthalpies by 0.06 eV per atom and volumes by 1.7% on average. Its competing phases and elements may have used any of our builds. Put on one zero, their energies agreed within 0.13 meV per atom in nine of ten, but about one magnetic run in fifty ended in another state."}}, "run_times": {"relaxation_and_ground_state": ["The learned potential PET-MAD, first guess at the structure, which DFT may not use (5 atoms): 19 s on 4 vCPUs (AMD EPYC).", "r²SCAN+rVV10 single point, 12 runs (5 atoms): from 8 s (240 k-points, light settings) to 38 s (240 k-points, spin-polarised, light settings) on 4 vCPUs (Intel Xeon), summing to 4.5 min.", "r²SCAN+rVV10 single point, 8 runs (10 atoms, spin-polarised, light settings): from 6 s (128 k-points) to 24 s (120 k-points) on 16 vCPUs, summing to 89 s.", "r²SCAN+rVV10 relaxation, 2 runs (5 atoms, 280 k-points, spin-polarised, 5 steps): 13 to 14 s each on 16 vCPUs (AMD EPYC).", "r²SCAN+rVV10 single point with band energies (5 atoms, 320 k-points, bands at 294 k-points): 4 s on 16 vCPUs (AMD EPYC).", "Together these used 51 vCPU-minutes."]}}